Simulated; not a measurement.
{"material": "amorphous In₀.₇Lu₀.₃O₀.₉₁N₀.₃₉ on GaN", "family": "amorphous insulators on GaN and silicon carbide", "design": {"channel": "GaN", "host": "In", "guest": "Lu", "share": 0.3, "nitrogen": 0.3}, "what": "one periodic stack of amorphous In₀.₇Lu₀.₃O₀.₉₁N₀.₃₉ and GaN(0001), with two interfaces", "formula": "Ga120In37Lu16H18N143O54", "method": "Quenched from the melt with the learned potential PET-MAD, and partly relaxed in r²SCAN with the channel's inner planes held. The barriers use this stack's line-up, HSE06 edges for the channel, and dielectric-dependent PBE0 edges for the vibrating glass. The channel is two mirrored halves, whose backs are capped with hydrogen and face each other across a gap.", "check_against_measurements": {"summary": "Barriers for holes were compared with 18 photoemission values from three groups, mostly of simple oxides on GaN. A change of insulator within one group's values was 0.63 eV off, against 1.03 eV for predicting no change, but among the metal oxides alone it was hardly better than predicting no change. Barriers for electrons failed the same check (1.6 eV off, no better than no change), and oxynitrides, the interface's own dipole and the other properties are unchecked.", "properties": {"barrier for holes": {"bar": "missed, with an error in a change of 0.63 eV, where 0.5 was allowed and predicting no change gives 1.03", "least_change_taken_as_resolved": "0.65 eV"}}, "failed": {"barrier for electrons": "an error in a change of 1.63 eV, against a bar of 0.50 and 1.60 for predicting no change"}}, "known_limit": "Against 12 measured cases on GaN and SiC, ten of this method's conduction edges were within about 0.8 eV, as often high as low. MgO's was about 3 eV too low, and that of an oxide of Al and Ti 1.5 eV too high. So a change in the barrier for electrons between insulators was no better than predicting none.", "caveats": ["By our own rule, a cell is partly crystallised if its cations' strongest Bragg peak is over half a perfect crystal's. Glassy ones have 0.15 to 0.4 of it, and some lie between.", "The hybrid's gaps of these glasses can miss those of real films by about 2 eV either way. Silica's is 9.9 eV against a measured 8.9 (Afanas'ev and Stesmans, 2000), and MgO's barriers on GaN are 2.3 eV for holes and 0.1 for electrons, against a measured 1.2 and 2.8 (Supardan and colleagues, 2019)."], "quench_ps": 13.8, "partly_crystallised": false, "strongest_bragg_peak_of_the_cations": 0.304, "barriers_ev": {"electrons": -1.772, "holes": 0.618}, "r2scan_gap_at_one_k_point_ev": 0.329, "largest_force_left_ev_angstrom": 0.173, "structure_from_learned_potential": {"lattice_angstrom": [[9.567, 5.524, 0.0], [-9.567, 5.524, 0.0], [0.0, 0.0, 50.133]], "sites_fractional": [["Ga", 0.9983, 0.4995, 0.5613], ["Ga", 0.1675, 0.8367, 0.5606], ["Ga", 0.992, 0.9966, 0.5597], ["Ga", 0.1612, 0.3333, 0.5643], ["Ga", 0.3314, 0.665, 0.5516], ["Ga", 0.3314, 0.1738, 0.5609], ["Ga", 0.5075, 0.509, 0.559], ["Ga", 0.6671, 0.8336, 0.5576], ["Ga", 0.4987, 0.9955, 0.5601], ["Ga", 0.6638, 0.3317, 0.5578], ["Ga", 0.8353, 0.6671, 0.5578], ["Ga", 0.8303, 0.1676, 0.5588], ["N", 0.1646, 0.6676, 0.5469], ["N", 0.3334, 0.0045, 0.548], ["N", 0.1625, 0.1688, 0.5482], ["N", 0.3299, 0.4962, 0.5475], ["N", 0.4973, 0.832, 0.5454], ["N", 0.4979, 0.3366, 0.5463], ["N", 0.6717, 0.6715, 0.545], ["N", 0.8305, 0.002, 0.5456], ["N", 0.6617, 0.163, 0.5462], ["N", 0.8341, 0.4972, 0.5464], ["N", 0.0029, 0.8354, 0.5462], ["N", 0.0015, 0.3355, 0.5476], ["Ga", 0.1638, 0.6668, 0.5073], ["Ga", 0.3333, 0.0011, 0.5087], ["Ga", 0.1662, 0.1672, 0.5089], ["Ga", 0.3322, 0.4963, 0.5076], ["Ga", 0.5015, 0.8354, 0.5065], ["Ga", 0.4993, 0.333, 0.5078], ["Ga", 0.6675, 0.6671, 0.507], ["Ga", 0.8339, 0.0008, 0.5074], ["Ga", 0.6662, 0.1661, 0.5077], ["Ga", 0.8337, 0.4993, 0.5077], ["Ga", 0.0007, 0.8342, 0.5078], ["Ga", 0.0011, 0.3338, 0.5087], ["N", 0.0, 0.5, 0.4951], ["N", 0.1667, 0.8333, 0.4951], ["N", 0.0, 0.0, 0.4951], ["N", 0.1667, 0.3333, 0.4951], ["N", 0.3333, 0.6667, 0.4951], ["N", 0.3333, 0.1667, 0.4951], ["N", 0.5, 0.5, 0.4951], ["N", 0.6667, 0.8333, 0.4951], ["N", 0.5, 0.0, 0.4951], ["N", 0.6667, 0.3333, 0.4951], ["N", 0.8333, 0.6667, 0.4951], ["N", 0.8333, 0.1667, 0.4951], ["Ga", 0.0, 0.5, 0.456], ["Ga", 0.1667, 0.8333, 0.456], ["Ga", 0.0, 0.0, 0.456], ["Ga", 0.1667, 0.3333, 0.456], ["Ga", 0.3333, 0.6667, 0.456], ["Ga", 0.3333, 0.1667, 0.456], ["Ga", 0.5, 0.5, 0.456], ["Ga", 0.6667, 0.8333, 0.456], ["Ga", 0.5, 0.0, 0.456], ["Ga", 0.6667, 0.3333, 0.456], ["Ga", 0.8333, 0.6667, 0.456], ["Ga", 0.8333, 0.1667, 0.456], ["N", 0.1667, 0.6667, 0.4433], ["N", 0.3333, 1.0, 0.4433], ["N", 0.1667, 0.1667, 0.4433], ["N", 0.3333, 0.5, 0.4433], ["N", 0.5, 0.8333, 0.4433], ["N", 0.5, 0.3333, 0.4433], ["N", 0.6667, 0.6667, 0.4433], ["N", 0.8333, 1.0, 0.4433], ["N", 0.6667, 0.1667, 0.4433], ["N", 0.8333, 0.5, 0.4433], ["N", 0.0, 0.8333, 0.4433], ["N", 1.0, 0.3333, 0.4433], ["Ga", 0.1667, 0.6667, 0.4042], ["Ga", 0.3333, 1.0, 0.4042], ["Ga", 0.1667, 0.1667, 0.4042], ["Ga", 0.3333, 0.5, 0.4042], ["Ga", 0.5, 0.8333, 0.4042], ["Ga", 0.5, 0.3333, 0.4042], ["Ga", 0.6667, 0.6667, 0.4042], ["Ga", 0.8333, 1.0, 0.4042], ["Ga", 0.6667, 0.1667, 0.4042], ["Ga", 0.8333, 0.5, 0.4042], ["Ga", 0.0, 0.8333, 0.4042], ["Ga", 1.0, 0.3333, 0.4042], ["N", 0.0, 0.5, 0.3915], ["N", 0.1667, 0.8333, 0.3915], ["N", 0.0, 0.0, 0.3915], ["N", 0.1667, 0.3333, 0.3915], ["N", 0.3333, 0.6667, 0.3915], ["N", 0.3333, 0.1667, 0.3915], ["N", 0.5, 0.5, 0.3915], ["N", 0.6667, 0.8333, 0.3915], ["N", 0.5, 0.0, 0.3915], ["N", 0.6667, 0.3333, 0.3915], ["N", 0.8333, 0.6667, 0.3915], ["N", 0.8333, 0.1667, 0.3915], ["Ga", 0.0, 0.5, 0.3524], ["Ga", 0.1667, 0.8333, 0.3524], ["Ga", 0.0, 0.0, 0.3524], ["Ga", 0.1667, 0.3333, 0.3524], ["Ga", 0.3333, 0.6667, 0.3524], ["Ga", 0.3333, 0.1667, 0.3524], ["Ga", 0.5, 0.5, 0.3524], ["Ga", 0.6667, 0.8333, 0.3524], ["Ga", 0.5, 0.0, 0.3524], ["Ga", 0.6667, 0.3333, 0.3524], ["Ga", 0.8333, 0.6667, 0.3524], ["Ga", 0.8333, 0.1667, 0.3524], ["N", 0.1667, 0.6667, 0.3397], ["N", 0.3333, 1.0, 0.3397], ["N", 0.1667, 0.1667, 0.3397], ["N", 0.3333, 0.5, 0.3397], ["N", 0.5, 0.8333, 0.3397], ["N", 0.5, 0.3333, 0.3397], ["N", 0.6667, 0.6667, 0.3397], ["N", 0.8333, 1.0, 0.3397], ["N", 0.6667, 0.1667, 0.3397], ["N", 0.8333, 0.5, 0.3397], ["N", 0.0, 0.8333, 0.3397], ["N", 1.0, 0.3333, 0.3397], ["H", 0.3333, 1.0, 0.3193], ["H", 0.1667, 0.1667, 0.3193], ["H", 0.3333, 0.5, 0.3193], ["H", 0.5, 0.8333, 0.3193], ["H", 0.6667, 0.6667, 0.3193], ["H", 0.6667, 0.1667, 0.3193], ["H", 0.8333, 0.5, 0.3193], ["H", 0.0, 0.8333, 0.3193], ["H", 1.0, 0.3333, 0.3193], ["Ga", 0.9945, 0.5026, 0.9979], ["Ga", 0.1638, 0.8324, 0.9977], ["Ga", 0.9947, 0.0179, 0.0011], ["Ga", 0.1456, 0.3172, 0.0004], ["Ga", 0.3318, 0.6624, 0.996], ["Ga", 0.333, 0.1647, 0.0004], ["Ga", 0.49, 0.4904, 0.0023], ["Ga", 0.674, 0.8243, 0.9997], ["Ga", 0.5068, 0.9982, 0.9972], ["Ga", 0.6648, 0.3332, 0.9993], ["Ga", 0.8121, 0.6752, 0.9994], ["Ga", 0.8454, 0.1667, 0.0012], ["N", 0.1662, 0.6665, 0.0107], ["N", 0.3349, 0.9958, 0.0117], ["N", 0.171, 0.1668, 0.0146], ["N", 0.3186, 0.4908, 0.011], ["N", 0.5015, 0.827, 0.0102], ["N", 0.4989, 0.328, 0.0138], ["N", 0.6496, 0.6545, 0.0165], ["N", 0.8226, 0.9934, 0.0156], ["N", 0.6727, 0.1676, 0.0112], ["N", 0.8301, 0.5097, 0.0105], ["N", 0.9955, 0.8398, 0.0103], ["N", 0.9956, 0.3438, 0.0145], ["Ga", 0.167, 0.6663, 0.0504], ["Ga", 0.3338, 0.9991, 0.0508], ["Ga", 0.1679, 0.1669, 0.0525], ["Ga", 0.3309, 0.4994, 0.0509], ["Ga", 0.5005, 0.8322, 0.0502], ["Ga", 0.5001, 0.3326, 0.0521], ["Ga", 0.6655, 0.6658, 0.0535], ["Ga", 0.8317, 0.9987, 0.0531], ["Ga", 0.6673, 0.1663, 0.0508], ["Ga", 0.8332, 0.5016, 0.0506], ["Ga", 0.9999, 0.8344, 0.0506], ["Ga", 0.9997, 0.3352, 0.0524], ["N", 0.0, 0.5, 0.0646], ["N", 0.1667, 0.8333, 0.0646], ["N", 0.0, 0.0, 0.0646], ["N", 0.1667, 0.3333, 0.0646], ["N", 0.3333, 0.6667, 0.0646], ["N", 0.3333, 0.1667, 0.0646], ["N", 0.5, 0.5, 0.0646], ["N", 0.6667, 0.8333, 0.0646], ["N", 0.5, 0.0, 0.0646], ["N", 0.6667, 0.3333, 0.0646], ["N", 0.8333, 0.6667, 0.0646], ["N", 0.8333, 0.1667, 0.0646], ["Ga", 0.0, 0.5, 0.1036], ["Ga", 0.1667, 0.8333, 0.1036], ["Ga", 0.0, 0.0, 0.1036], ["Ga", 0.1667, 0.3333, 0.1036], ["Ga", 0.3333, 0.6667, 0.1036], ["Ga", 0.3333, 0.1667, 0.1036], ["Ga", 0.5, 0.5, 0.1036], ["Ga", 0.6667, 0.8333, 0.1036], ["Ga", 0.5, 0.0, 0.1036], ["Ga", 0.6667, 0.3333, 0.1036], ["Ga", 0.8333, 0.6667, 0.1036], ["Ga", 0.8333, 0.1667, 0.1036], ["N", 0.1667, 0.6667, 0.1164], ["N", 0.3333, 1.0, 0.1164], ["N", 0.1667, 0.1667, 0.1164], ["N", 0.3333, 0.5, 0.1164], ["N", 0.5, 0.8333, 0.1164], ["N", 0.5, 0.3333, 0.1164], ["N", 0.6667, 0.6667, 0.1164], ["N", 0.8333, 1.0, 0.1164], ["N", 0.6667, 0.1667, 0.1164], ["N", 0.8333, 0.5, 0.1164], ["N", 0.0, 0.8333, 0.1164], ["N", 1.0, 0.3333, 0.1164], ["Ga", 0.1667, 0.6667, 0.1554], ["Ga", 0.3333, 1.0, 0.1554], ["Ga", 0.1667, 0.1667, 0.1554], ["Ga", 0.3333, 0.5, 0.1554], ["Ga", 0.5, 0.8333, 0.1554], ["Ga", 0.5, 0.3333, 0.1554], ["Ga", 0.6667, 0.6667, 0.1554], ["Ga", 0.8333, 1.0, 0.1554], ["Ga", 0.6667, 0.1667, 0.1554], ["Ga", 0.8333, 0.5, 0.1554], ["Ga", 0.0, 0.8333, 0.1554], ["Ga", 1.0, 0.3333, 0.1554], ["N", 0.0, 0.5, 0.1682], ["N", 0.1667, 0.8333, 0.1682], ["N", 0.0, 0.0, 0.1682], ["N", 0.1667, 0.3333, 0.1682], ["N", 0.3333, 0.6667, 0.1682], ["N", 0.3333, 0.1667, 0.1682], ["N", 0.5, 0.5, 0.1682], ["N", 0.6667, 0.8333, 0.1682], ["N", 0.5, 0.0, 0.1682], ["N", 0.6667, 0.3333, 0.1682], ["N", 0.8333, 0.6667, 0.1682], ["N", 0.8333, 0.1667, 0.1682], ["Ga", 0.0, 0.5, 0.2072], ["Ga", 0.1667, 0.8333, 0.2072], ["Ga", 0.0, 0.0, 0.2072], ["Ga", 0.1667, 0.3333, 0.2072], ["Ga", 0.3333, 0.6667, 0.2072], ["Ga", 0.3333, 0.1667, 0.2072], ["Ga", 0.5, 0.5, 0.2072], ["Ga", 0.6667, 0.8333, 0.2072], ["Ga", 0.5, 0.0, 0.2072], ["Ga", 0.6667, 0.3333, 0.2072], ["Ga", 0.8333, 0.6667, 0.2072], ["Ga", 0.8333, 0.1667, 0.2072], ["N", 0.1667, 0.6667, 0.22], ["N", 0.3333, 1.0, 0.22], ["N", 0.1667, 0.1667, 0.22], ["N", 0.3333, 0.5, 0.22], ["N", 0.5, 0.8333, 0.22], ["N", 0.5, 0.3333, 0.22], ["N", 0.6667, 0.6667, 0.22], ["N", 0.8333, 1.0, 0.22], ["N", 0.6667, 0.1667, 0.22], ["N", 0.8333, 0.5, 0.22], ["N", 0.0, 0.8333, 0.22], ["N", 1.0, 0.3333, 0.22], ["H", 0.3333, 1.0, 0.2403], ["H", 0.1667, 0.1667, 0.2403], ["H", 0.3333, 0.5, 0.2403], ["H", 0.5, 0.8333, 0.2403], ["H", 0.6667, 0.6667, 0.2403], ["H", 0.6667, 0.1667, 0.2403], ["H", 0.8333, 0.5, 0.2403], ["H", 0.0, 0.8333, 0.2403], ["H", 1.0, 0.3333, 0.2403], ["O", 0.1217, 0.0097, 0.6459], ["In", 0.37, 0.6543, 0.8312], ["O", 0.703, 0.8405, 0.6483], ["N", 0.1608, 0.2029, 0.7504], ["In", 0.6905, 0.6647, 0.673], ["N", 0.3681, 0.6872, 0.6419], ["O", 0.4852, 0.2993, 0.8533], ["O", 0.0281, 0.6639, 0.8114], ["O", 0.0251, 0.5042, 0.5977], ["O", 0.8851, 0.1352, 0.6488], ["O", 0.8839, 0.6958, 0.9185], ["In", 0.2907, 0.3249, 0.8347], ["O", 0.3435, 0.6613, 0.9577], ["Lu", 0.7782, 0.9978, 0.6825], ["In", 0.005, 0.4666, 0.8155], ["O", 0.5128, 0.0024, 0.9609], ["In", 0.2505, 0.7138, 0.7347], ["In", 0.1272, 0.1373, 0.6161], ["N", 0.9124, 0.2676, 0.9109], ["O", 0.0681, 0.7047, 0.7433], ["O", 0.2572, 0.9479, 0.7905], ["In", 0.1775, 0.3769, 0.7738], ["In", 0.9716, 0.0257, 0.7406], ["In", 0.8049, 0.9978, 0.6161], ["O", 0.5209, 0.8221, 0.8053], ["O", 0.5231, 0.4408, 0.7347], ["Lu", 0.9952, 0.8182, 0.6189], ["N", 0.7711, 0.6322, 0.8667], ["Lu", 0.4835, 0.0627, 0.7183], ["O", 0.3072, 0.9063, 0.6953], ["O", 0.148, 0.14, 0.8141], ["O", 0.0977, 0.7429, 0.6521], ["O", 0.6529, 0.7671, 0.7029], ["N", 0.1489, 0.8258, 0.9596], ["In", 0.8325, 0.203, 0.8716], ["In", 0.9941, 0.0018, 0.8397], ["N", 0.1617, 0.3386, 0.6043], ["O", 0.4926, 0.5097, 0.9133], ["N", 0.5394, 0.5438, 0.5952], ["Lu", 0.1777, 0.6646, 0.622], ["O", 0.5371, 0.5115, 0.6473], ["In", 0.6458, 0.3791, 0.7099], ["O", 0.6394, 0.8046, 0.906], ["N", 0.9625, 0.3348, 0.7801], ["N", 0.754, 0.7762, 0.9687], ["O", 0.6561, 0.335, 0.9627], ["In", 0.8684, 0.5354, 0.8893], ["O", 0.4477, 0.5287, 0.8444], ["O", 0.0743, 0.485, 0.6553], ["O", 0.6513, 0.3221, 0.5945], ["In", 0.807, 0.3457, 0.937], ["O", 0.9937, 0.9156, 0.7045], ["Lu", 0.4721, 0.615, 0.7259], ["In", 0.1284, 0.4102, 0.8968], ["In", 0.8314, 0.1571, 0.8048], ["N", 0.6114, 0.1215, 0.8071], ["In", 0.5425, 0.6993, 0.6217], ["N", 0.6789, 0.3776, 0.9074], ["Lu", 0.9567, 0.8335, 0.9497], ["O", 0.5981, 0.0122, 0.6862], ["N", 0.9629, 0.9712, 0.5966], ["O", 0.3644, 0.1502, 0.9106], ["Lu", 0.8383, 0.6393, 0.8278], ["In", 0.4525, 0.9634, 0.7839], ["O", 0.794, 0.034, 0.769], ["N", 0.3334, 0.1913, 0.6002], ["O", 0.8896, 0.1226, 0.7161], ["In", 0.534, 0.2001, 0.8865], ["O", 0.8573, 0.8239, 0.8149], ["O", 0.827, 0.1735, 0.595], ["Lu", 0.9287, 0.3234, 0.6257], ["In", 0.9225, 0.552, 0.6664], ["Lu", 0.1394, 0.9127, 0.6784], ["In", 0.8951, 0.7226, 0.7267], ["In", 0.3721, 0.3938, 0.6159], ["O", 0.8367, 0.6739, 0.6458], ["N", 0.377, 0.8037, 0.8572], ["N", 0.612, 0.0716, 0.8766], ["O", 0.6458, 0.8499, 0.593], ["O", 0.3613, 0.3546, 0.7922], ["N", 0.0903, 0.5908, 0.8961], ["Lu", 0.3327, 0.2648, 0.7204], ["In", 0.1678, 0.1186, 0.8963], ["O", 0.3228, 0.8596, 0.9115], ["O", 0.4603, 0.2187, 0.6946], ["N", 0.9885, 0.9892, 0.9203], ["N", 0.9924, 0.1677, 0.9772], ["O", 0.1494, 0.264, 0.8668], ["Lu", 0.7201, 0.8355, 0.7864], ["In", 0.1938, 0.804, 0.8757], ["O", 0.6903, 0.241, 0.729], ["O", 0.3397, 0.6776, 0.7011], ["O", 0.8479, 0.6553, 0.5935], ["O", 0.1624, 0.8148, 0.5972], ["In", 0.4274, 0.8397, 0.6724], ["N", 0.8016, 0.5715, 0.6973], ["In", 0.5022, 0.8703, 0.8957], ["O", 0.4861, 0.974, 0.5969], ["In", 0.2622, 0.5164, 0.6715], ["O", 0.4969, 0.4948, 0.9661], ["O", 0.5821, 0.6662, 0.7642], ["O", 0.1945, 0.3008, 0.9205], ["In", 0.641, 0.3016, 0.8274], ["O", 0.7894, 0.391, 0.6419], ["O", 0.3364, 0.4298, 0.6974], ["In", 0.5537, 0.4783, 0.7762], ["In", 0.4838, 0.1414, 0.6099], ["Lu", 0.8436, 0.8205, 0.8932], ["O", 0.282, 0.5554, 0.7503], ["Lu", 0.3433, 0.002, 0.9445], ["In", 0.0555, 0.798, 0.7802], ["Lu", 0.6998, 0.5025, 0.6188], ["N", 0.076, 0.9204, 0.8699], ["O", 0.6928, 0.4762, 0.8022], ["O", 0.2013, 0.476, 0.8144], ["In", 0.562, 0.5049, 0.8762], ["In", 0.2599, 0.135, 0.7794], ["In", 0.9877, 0.1623, 0.9366], ["Lu", 0.5429, 0.67, 0.9427], ["N", 0.9006, 0.8293, 0.7609], ["In", 0.5751, 0.9695, 0.8391], ["O", 0.3382, 0.1726, 0.9638], ["In", 0.8466, 0.2245, 0.7459], ["In", 0.1639, 0.6637, 0.9394], ["N", 0.8469, 0.3823, 0.8458], ["Lu", 0.4898, 0.3475, 0.9393], ["O", 0.4387, 0.8884, 0.7462], ["O", 0.99, 0.4851, 0.96], ["O", 0.3909, 0.1411, 0.7474], ["N", 0.825, 0.0545, 0.8408]]}, "structure_after_r2scan": {"lattice_angstrom": [[9.567, 5.524, 0.0], [-9.567, 5.524, 0.0], [0.0, 0.0, 50.133]], "sites_fractional": [["Ga", 0.0004, 0.4978, 0.5617], ["Ga", 0.1698, 0.834, 0.5604], ["Ga", 0.9939, 0.9938, 0.5607], ["Ga", 0.1631, 0.3306, 0.5647], ["Ga", 0.3327, 0.663, 0.5518], ["Ga", 0.3299, 0.1691, 0.5609], ["Ga", 0.511, 0.5058, 0.5587], ["Ga", 0.6683, 0.8315, 0.5574], ["Ga", 0.5006, 0.9921, 0.5603], ["Ga", 0.6627, 0.3265, 0.5588], ["Ga", 0.837, 0.6641, 0.5582], ["Ga", 0.8319, 0.1656, 0.5598], ["N", 0.1655, 0.665, 0.5468], ["N", 0.3356, 0.002, 0.548], ["N", 0.1625, 0.1661, 0.5484], ["N", 0.3325, 0.4945, 0.5479], ["N", 0.4991, 0.8299, 0.5453], ["N", 0.4981, 0.3319, 0.5464], ["N", 0.6743, 0.6699, 0.545], ["N", 0.8327, 0.0006, 0.5462], ["N", 0.6639, 0.1603, 0.5467], ["N", 0.8336, 0.4927, 0.5469], ["N", 0.0044, 0.8329, 0.5466], ["N", 0.0025, 0.3332, 0.5482], ["Ga", 0.1638, 0.6665, 0.5073], ["Ga", 0.3337, 0.001, 0.5087], ["Ga", 0.1659, 0.1668, 0.509], ["Ga", 0.3324, 0.4959, 0.5077], ["Ga", 0.5017, 0.8353, 0.5065], ["Ga", 0.4995, 0.3323, 0.5079], ["Ga", 0.6681, 0.6672, 0.507], ["Ga", 0.8344, 0.001, 0.5078], ["Ga", 0.6667, 0.1659, 0.508], ["Ga", 0.8334, 0.4986, 0.5081], ["Ga", 0.0007, 0.834, 0.508], ["Ga", 0.001, 0.3334, 0.5089], ["N", 0.0, 0.5, 0.4951], ["N", 0.1667, 0.8333, 0.4951], ["N", 0.0, 0.0, 0.4951], ["N", 0.1667, 0.3333, 0.4951], ["N", 0.3333, 0.6667, 0.4951], ["N", 0.3333, 0.1667, 0.4951], ["N", 0.5, 0.5, 0.4951], ["N", 0.6667, 0.8333, 0.4951], ["N", 0.5, 0.0, 0.4951], ["N", 0.6667, 0.3333, 0.4951], ["N", 0.8333, 0.6667, 0.4951], ["N", 0.8333, 0.1667, 0.4951], ["Ga", 0.0, 0.5, 0.456], ["Ga", 0.1667, 0.8333, 0.456], ["Ga", 0.0, 0.0, 0.456], ["Ga", 0.1667, 0.3333, 0.456], ["Ga", 0.3333, 0.6667, 0.456], ["Ga", 0.3333, 0.1667, 0.456], ["Ga", 0.5, 0.5, 0.456], ["Ga", 0.6667, 0.8333, 0.456], ["Ga", 0.5, 0.0, 0.456], ["Ga", 0.6667, 0.3333, 0.456], ["Ga", 0.8333, 0.6667, 0.456], ["Ga", 0.8333, 0.1667, 0.456], ["N", 0.1667, 0.6667, 0.4433], ["N", 0.3333, 1.0, 0.4433], ["N", 0.1667, 0.1667, 0.4433], ["N", 0.3333, 0.5, 0.4433], ["N", 0.5, 0.8333, 0.4433], ["N", 0.5, 0.3333, 0.4433], ["N", 0.6667, 0.6667, 0.4433], ["N", 0.8333, 1.0, 0.4433], ["N", 0.6667, 0.1667, 0.4433], ["N", 0.8333, 0.5, 0.4433], ["N", 0.0, 0.8333, 0.4433], ["N", 1.0, 0.3333, 0.4433], ["Ga", 0.1667, 0.6667, 0.4042], ["Ga", 0.3333, 1.0, 0.4042], ["Ga", 0.1667, 0.1667, 0.4042], ["Ga", 0.3333, 0.5, 0.4042], ["Ga", 0.5, 0.8333, 0.4042], ["Ga", 0.5, 0.3333, 0.4042], ["Ga", 0.6667, 0.6667, 0.4042], ["Ga", 0.8333, 1.0, 0.4042], ["Ga", 0.6667, 0.1667, 0.4042], ["Ga", 0.8333, 0.5, 0.4042], ["Ga", 0.0, 0.8333, 0.4042], ["Ga", 1.0, 0.3333, 0.4042], ["N", 0.0, 0.5, 0.3915], ["N", 0.1667, 0.8333, 0.3915], ["N", 0.0, 0.0, 0.3915], ["N", 0.1667, 0.3333, 0.3915], ["N", 0.3333, 0.6667, 0.3915], ["N", 0.3333, 0.1667, 0.3915], ["N", 0.5, 0.5, 0.3915], ["N", 0.6667, 0.8333, 0.3915], ["N", 0.5, 0.0, 0.3915], ["N", 0.6667, 0.3333, 0.3915], ["N", 0.8333, 0.6667, 0.3915], ["N", 0.8333, 0.1667, 0.3915], ["Ga", 0.0, 0.5, 0.3524], ["Ga", 0.1667, 0.8333, 0.3524], ["Ga", 0.0, 0.0, 0.3524], ["Ga", 0.1667, 0.3333, 0.3524], ["Ga", 0.3333, 0.6667, 0.3524], ["Ga", 0.3333, 0.1667, 0.3524], ["Ga", 0.5, 0.5, 0.3524], ["Ga", 0.6667, 0.8333, 0.3524], ["Ga", 0.5, 0.0, 0.3524], ["Ga", 0.6667, 0.3333, 0.3524], ["Ga", 0.8333, 0.6667, 0.3524], ["Ga", 0.8333, 0.1667, 0.3524], ["N", 0.1667, 0.6667, 0.3397], ["N", 0.3333, 1.0, 0.3397], ["N", 0.1667, 0.1667, 0.3397], ["N", 0.3333, 0.5, 0.3397], ["N", 0.5, 0.8333, 0.3397], ["N", 0.5, 0.3333, 0.3397], ["N", 0.6667, 0.6667, 0.3397], ["N", 0.8333, 1.0, 0.3397], ["N", 0.6667, 0.1667, 0.3397], ["N", 0.8333, 0.5, 0.3397], ["N", 0.0, 0.8333, 0.3397], ["N", 1.0, 0.3333, 0.3397], ["H", 0.3333, 1.0, 0.3193], ["H", 0.1667, 0.1667, 0.3193], ["H", 0.3333, 0.5, 0.3193], ["H", 0.5, 0.8333, 0.3193], ["H", 0.6667, 0.6667, 0.3193], ["H", 0.6667, 0.1667, 0.3193], ["H", 0.8333, 0.5, 0.3193], ["H", 0.0, 0.8333, 0.3193], ["H", 1.0, 0.3333, 0.3193], ["Ga", 0.9972, 0.5049, 0.9986], ["Ga", 0.1679, 0.835, 0.998], ["Ga", 0.9963, 0.0193, 0.0014], ["Ga", 0.1479, 0.3195, 0.0005], ["Ga", 0.3348, 0.6646, 0.9968], ["Ga", 0.3355, 0.1668, 0.0006], ["Ga", 0.4925, 0.4934, 0.0026], ["Ga", 0.6771, 0.8266, 0.0003], ["Ga", 0.5094, 0.0001, 0.9982], ["Ga", 0.6676, 0.3353, 0.9993], ["Ga", 0.8149, 0.6774, 0.9992], ["Ga", 0.8466, 0.1683, 0.0016], ["N", 0.1688, 0.6684, 0.0109], ["N", 0.3378, 0.9984, 0.0119], ["N", 0.173, 0.1687, 0.0146], ["N", 0.3208, 0.4924, 0.0113], ["N", 0.5042, 0.8289, 0.0106], ["N", 0.5017, 0.3306, 0.0136], ["N", 0.6527, 0.6568, 0.0166], ["N", 0.825, 0.9956, 0.0158], ["N", 0.675, 0.1702, 0.0114], ["N", 0.8322, 0.5114, 0.0106], ["N", 0.9982, 0.8419, 0.0101], ["N", 0.9976, 0.3453, 0.0146], ["Ga", 0.1673, 0.6666, 0.0506], ["Ga", 0.334, 0.9995, 0.0509], ["Ga", 0.1682, 0.1672, 0.0526], ["Ga", 0.3309, 0.4994, 0.051], ["Ga", 0.5009, 0.8324, 0.0504], ["Ga", 0.5005, 0.3329, 0.052], ["Ga", 0.6657, 0.6659, 0.0536], ["Ga", 0.8317, 0.999, 0.0533], ["Ga", 0.6677, 0.1669, 0.051], ["Ga", 0.8333, 0.5019, 0.0506], ["Ga", 0.0001, 0.8347, 0.0506], ["Ga", 0.9999, 0.3354, 0.0525], ["N", 0.0, 0.5, 0.0646], ["N", 0.1667, 0.8333, 0.0646], ["N", 0.0, 0.0, 0.0646], ["N", 0.1667, 0.3333, 0.0646], ["N", 0.3333, 0.6667, 0.0646], ["N", 0.3333, 0.1667, 0.0646], ["N", 0.5, 0.5, 0.0646], ["N", 0.6667, 0.8333, 0.0646], ["N", 0.5, 0.0, 0.0646], ["N", 0.6667, 0.3333, 0.0646], ["N", 0.8333, 0.6667, 0.0646], ["N", 0.8333, 0.1667, 0.0646], ["Ga", 0.0, 0.5, 0.1036], ["Ga", 0.1667, 0.8333, 0.1036], ["Ga", 0.0, 0.0, 0.1036], ["Ga", 0.1667, 0.3333, 0.1036], ["Ga", 0.3333, 0.6667, 0.1036], ["Ga", 0.3333, 0.1667, 0.1036], ["Ga", 0.5, 0.5, 0.1036], ["Ga", 0.6667, 0.8333, 0.1036], ["Ga", 0.5, 0.0, 0.1036], ["Ga", 0.6667, 0.3333, 0.1036], ["Ga", 0.8333, 0.6667, 0.1036], ["Ga", 0.8333, 0.1667, 0.1036], ["N", 0.1667, 0.6667, 0.1164], ["N", 0.3333, 1.0, 0.1164], ["N", 0.1667, 0.1667, 0.1164], ["N", 0.3333, 0.5, 0.1164], ["N", 0.5, 0.8333, 0.1164], ["N", 0.5, 0.3333, 0.1164], ["N", 0.6667, 0.6667, 0.1164], ["N", 0.8333, 1.0, 0.1164], ["N", 0.6667, 0.1667, 0.1164], ["N", 0.8333, 0.5, 0.1164], ["N", 0.0, 0.8333, 0.1164], ["N", 1.0, 0.3333, 0.1164], ["Ga", 0.1667, 0.6667, 0.1554], ["Ga", 0.3333, 1.0, 0.1554], ["Ga", 0.1667, 0.1667, 0.1554], ["Ga", 0.3333, 0.5, 0.1554], ["Ga", 0.5, 0.8333, 0.1554], ["Ga", 0.5, 0.3333, 0.1554], ["Ga", 0.6667, 0.6667, 0.1554], ["Ga", 0.8333, 1.0, 0.1554], ["Ga", 0.6667, 0.1667, 0.1554], ["Ga", 0.8333, 0.5, 0.1554], ["Ga", 0.0, 0.8333, 0.1554], ["Ga", 1.0, 0.3333, 0.1554], ["N", 0.0, 0.5, 0.1682], ["N", 0.1667, 0.8333, 0.1682], ["N", 0.0, 0.0, 0.1682], ["N", 0.1667, 0.3333, 0.1682], ["N", 0.3333, 0.6667, 0.1682], ["N", 0.3333, 0.1667, 0.1682], ["N", 0.5, 0.5, 0.1682], ["N", 0.6667, 0.8333, 0.1682], ["N", 0.5, 0.0, 0.1682], ["N", 0.6667, 0.3333, 0.1682], ["N", 0.8333, 0.6667, 0.1682], ["N", 0.8333, 0.1667, 0.1682], ["Ga", 0.0, 0.5, 0.2072], ["Ga", 0.1667, 0.8333, 0.2072], ["Ga", 0.0, 0.0, 0.2072], ["Ga", 0.1667, 0.3333, 0.2072], ["Ga", 0.3333, 0.6667, 0.2072], ["Ga", 0.3333, 0.1667, 0.2072], ["Ga", 0.5, 0.5, 0.2072], ["Ga", 0.6667, 0.8333, 0.2072], ["Ga", 0.5, 0.0, 0.2072], ["Ga", 0.6667, 0.3333, 0.2072], ["Ga", 0.8333, 0.6667, 0.2072], ["Ga", 0.8333, 0.1667, 0.2072], ["N", 0.1667, 0.6667, 0.22], ["N", 0.3333, 1.0, 0.22], ["N", 0.1667, 0.1667, 0.22], ["N", 0.3333, 0.5, 0.22], ["N", 0.5, 0.8333, 0.22], ["N", 0.5, 0.3333, 0.22], ["N", 0.6667, 0.6667, 0.22], ["N", 0.8333, 1.0, 0.22], ["N", 0.6667, 0.1667, 0.22], ["N", 0.8333, 0.5, 0.22], ["N", 0.0, 0.8333, 0.22], ["N", 1.0, 0.3333, 0.22], ["H", 0.3333, 1.0, 0.2403], ["H", 0.1667, 0.1667, 0.2403], ["H", 0.3333, 0.5, 0.2403], ["H", 0.5, 0.8333, 0.2403], ["H", 0.6667, 0.6667, 0.2403], ["H", 0.6667, 0.1667, 0.2403], ["H", 0.8333, 0.5, 0.2403], ["H", 0.0, 0.8333, 0.2403], ["H", 1.0, 0.3333, 0.2403], ["O", 0.1343, 0.0011, 0.6467], ["In", 0.4038, 0.6697, 0.8328], ["O", 0.7041, 0.8347, 0.6494], ["N", 0.1955, 0.2318, 0.7512], ["In", 0.6987, 0.6494, 0.6725], ["N", 0.3854, 0.6845, 0.6411], ["O", 0.5092, 0.3121, 0.8525], ["O", 0.0604, 0.6848, 0.8068], ["O", 0.0364, 0.5045, 0.5981], ["O", 0.9353, 0.1294, 0.6467], ["O", 0.8953, 0.7027, 0.9184], ["In", 0.3213, 0.3408, 0.8379], ["O", 0.3494, 0.6656, 0.9586], ["Lu", 0.8425, 0.0008, 0.6827], ["In", 0.0387, 0.4922, 0.8155], ["O", 0.5196, 0.0056, 0.962], ["In", 0.2902, 0.7389, 0.7346], ["In", 0.117, 0.1335, 0.6199], ["N", 0.9252, 0.281, 0.911], ["O", 0.1192, 0.7606, 0.735], ["O", 0.2861, 0.9757, 0.7887], ["In", 0.2131, 0.4067, 0.7753], ["In", 0.0086, 0.052, 0.7413], ["In", 0.8038, 0.9873, 0.6156], ["O", 0.5774, 0.8253, 0.8118], ["O", 0.5554, 0.4656, 0.7367], ["Lu", 0.0052, 0.8139, 0.6188], ["N", 0.7971, 0.6455, 0.8655], ["Lu", 0.5376, 0.0763, 0.7097], ["O", 0.371, 0.9512, 0.682], ["O", 0.1823, 0.1626, 0.8165], ["O", 0.1136, 0.7374, 0.6522], ["O", 0.7099, 0.7702, 0.7051], ["N", 0.1594, 0.8331, 0.9599], ["In", 0.8538, 0.216, 0.8712], ["In", 0.0226, 0.0254, 0.8411], ["N", 0.1692, 0.3388, 0.6049], ["O", 0.506, 0.5195, 0.914], ["N", 0.5509, 0.5313, 0.595], ["Lu", 0.1962, 0.6672, 0.6214], ["O", 0.5469, 0.5032, 0.647], ["In", 0.6821, 0.3965, 0.717], ["O", 0.6537, 0.8156, 0.9058], ["N", 0.997, 0.3598, 0.7802], ["N", 0.7614, 0.7815, 0.9691], ["O", 0.6622, 0.3381, 0.9623], ["In", 0.8928, 0.5489, 0.8885], ["O", 0.4606, 0.539, 0.8509], ["O", 0.0943, 0.4808, 0.6575], ["O", 0.6421, 0.3047, 0.5954], ["In", 0.8178, 0.3602, 0.9365], ["O", 0.0142, 0.943, 0.7014], ["Lu", 0.5094, 0.6382, 0.7268], ["In", 0.1467, 0.4201, 0.898], ["In", 0.863, 0.1823, 0.8053], ["N", 0.6418, 0.1484, 0.8056], ["In", 0.553, 0.6836, 0.621], ["N", 0.6942, 0.3933, 0.9056], ["Lu", 0.9656, 0.8401, 0.9498], ["O", 0.6562, 0.0169, 0.6849], ["N", 0.9668, 0.9658, 0.5977], ["O", 0.3829, 0.1651, 0.9105], ["Lu", 0.879, 0.6693, 0.8268], ["In", 0.4957, 0.0593, 0.7746], ["O", 0.835, 0.0606, 0.7695], ["N", 0.3208, 0.1753, 0.6004], ["O", 0.9264, 0.1446, 0.7154], ["In", 0.5495, 0.2081, 0.8861], ["O", 0.899, 0.854, 0.8145], ["O", 0.8329, 0.1693, 0.5964], ["Lu", 0.9557, 0.3246, 0.6256], ["In", 0.9397, 0.5489, 0.6669], ["Lu", 0.1651, 0.9085, 0.6782], ["In", 0.8995, 0.7504, 0.7236], ["In", 0.3773, 0.3815, 0.6139], ["O", 0.8493, 0.6677, 0.6461], ["N", 0.3909, 0.8198, 0.8558], ["N", 0.6313, 0.0861, 0.8736], ["O", 0.6447, 0.8396, 0.593], ["O", 0.3901, 0.3837, 0.7946], ["N", 0.1119, 0.6033, 0.8974], ["Lu", 0.3694, 0.2866, 0.7213], ["In", 0.184, 0.13, 0.898], ["O", 0.3485, 0.88, 0.9103], ["O", 0.5047, 0.2443, 0.6973], ["N", 0.9995, 0.9989, 0.9205], ["N", 0.9932, 0.1689, 0.9775], ["O", 0.1697, 0.274, 0.8686], ["Lu", 0.7555, 0.8617, 0.7876], ["In", 0.2132, 0.8178, 0.8759], ["O", 0.7144, 0.2445, 0.7328], ["O", 0.3875, 0.7098, 0.7005], ["O", 0.8561, 0.6487, 0.5937], ["O", 0.1737, 0.8144, 0.5971], ["In", 0.4852, 0.8541, 0.6674], ["N", 0.8268, 0.5769, 0.6985], ["In", 0.5221, 0.8834, 0.8929], ["O", 0.4891, 0.965, 0.5972], ["In", 0.289, 0.5328, 0.6731], ["O", 0.5026, 0.5028, 0.9665], ["O", 0.6185, 0.6928, 0.7645], ["O", 0.2059, 0.309, 0.9228], ["In", 0.6751, 0.3286, 0.828], ["O", 0.8133, 0.3892, 0.6419], ["O", 0.3721, 0.4532, 0.6992], ["In", 0.5813, 0.5042, 0.7783], ["In", 0.4674, 0.1222, 0.6097], ["Lu", 0.8591, 0.8305, 0.8927], ["O", 0.32, 0.5853, 0.7512], ["Lu", 0.3552, 0.0085, 0.9443], ["In", 0.0936, 0.8198, 0.7754], ["Lu", 0.712, 0.4907, 0.6188], ["N", 0.0948, 0.933, 0.8711], ["O", 0.7248, 0.5028, 0.8029], ["O", 0.2314, 0.4981, 0.8154], ["In", 0.5933, 0.5162, 0.8788], ["In", 0.2838, 0.1633, 0.7815], ["In", 0.9942, 0.1701, 0.9369], ["Lu", 0.5534, 0.6798, 0.943], ["N", 0.9344, 0.8529, 0.7598], ["In", 0.5803, 0.9857, 0.8354], ["O", 0.3445, 0.1764, 0.964], ["In", 0.888, 0.2457, 0.7459], ["In", 0.173, 0.6695, 0.9404], ["N", 0.88, 0.4041, 0.8458], ["Lu", 0.495, 0.3538, 0.9401], ["O", 0.4691, 0.9293, 0.7427], ["O", 0.9966, 0.4921, 0.9606], ["O", 0.4414, 0.1873, 0.7524], ["N", 0.8588, 0.0796, 0.8407]]}, "definitions": "The barrier for holes is the channel's valence edge less the insulator's, and that for electrons is the insulator's conduction edge less the channel's. By our own rule, the glass's valence edge passes over one filled level for every 20 anions, which in oxides usually puts it 0.2 to 0.7 eV under the highest, and with nitrogen can put it further. Its conduction edge passes over up to as many empty levels that are spread over fewer than ten atoms.", "run_times": ["r²SCAN and HSE06 on the channel's crystal (4 atoms): 11 s on 16 vCPUs (Intel Xeon).", "melt, quench and vibrations of the glass with PET-MAD, 6 runs (115 atoms): 1,849 to 3,394 s each on 4 vCPUs (AMD EPYC).", "r²SCAN relaxation of the glass in the DFT code, 6 runs (115 atoms): 380 to 664 s each on 16 vCPUs (AMD EPYC, Intel Xeon).", "levels of the glass in the DFT code, once with HSE06 and twice with dielectric-dependent PBE0, 6 runs (115 atoms): 629 to 1,023 s each on 16 vCPUs (AMD EPYC, Intel Xeon).", "melt and quench of the insulator on the channel with PET-MAD, 10 runs (298 atoms): 727 to 1,583 s each on 16 vCPUs (AMD EPYC, Intel Xeon).", "r²SCAN relaxation of the stack in the DFT code, 10 runs (388 atoms): 654 to 1,577 s each on 16 vCPUs (AMD EPYC, Intel Xeon)."]}